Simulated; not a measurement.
{"formula": "CuMgSi2O6", "space_group": "C2/c", "property": "band gap", "method": {"name": "HSE06, without phonons or spin–orbit coupling", "program": "dft", "known_error": "In our tests on nine magnetic oxides of copper, HSE06's gap was always wider than the measured one, by 1.4 eV on average."}, "notes": ["Whether the gap is direct is judged in the zone of the magnetic cell, which is twice as large as the crystal's primitive cell and folds its bands.", "Excitations within a partly filled d shell can absorb light far below this gap.", "The remaining notes are on the crystal's structure and ground state.", "r²SCAN can choose the wrong magnetic order, or give one to a crystal that really has none."], "caution": "The crystal's structure or ground state is in some doubt; see the notes after the results.", "structure": {"cell": {"a": 9.467, "b": 9.096, "c": 4.936, "beta": 104.25}, "sites": [["Cu", "4e", 0, 0.0995, 0.25], ["Mg", "4e", 0, 0.7324, 0.25], ["Si", "8f", 0.203, 0.4106, 0.2961], ["O", "8f", 0.1193, 0.0976, 0.6273], ["O", "8f", 0.1224, 0.2723, 0.1334], ["O", "8f", 0.1518, 0.4431, 0.5897]], "relaxed_in": "r²SCAN", "starting_structure": "a calculated one from the Alexandria database"}, "values": {"band_gap_eV": 3.84, "gap_type": "indirect, but nearly direct", "least_direct_gap_eV": 3.86, "sizes_of_the_largest_moments_within_atomic_spheres_μB": {"Cu": 0.79}}, "ground_state": {"method": "r²SCAN", "program": "dft", "energy_above_hull_meV_per_atom": 64, "band_gap_eV": 1.12, "magnetic_order": "antiferromagnetic"}, "notes_on_the_results": {"notes": ["The remaining notes are on the crystal's structure and ground state.", "The crystal's relaxation moved far from the starting structure.", "Another structure of this formula, one from the Materials Project in space group Pbca, lies 42 meV per atom below the crystal."]}, "run_times": {"this_property": ["HSE06 single point with band energies (40 atoms, 20 k-points, bands at 6 k-points, spin-polarised): 2.1 min on 16 vCPUs (Intel Xeon)."]}}